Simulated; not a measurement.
{"material": "amorphous La₂O₃", "defect": "Cl in place of O", "method": "These results are calculated by density functional theory, in the hybrid HSE06 unless a key names another functional. The film is modelled by 6 periodic cells, with no surface, which were chosen from 9 for a low energy and a wide gap. First the learned potential PET-MAD-S 1.6 quenched them from the melt at about 400 K/ps, with springs to keep hot anions from pairing. r²SCAN then aged each by keeping whichever of over 100 local disturbances lowered it, and r²SCAN+rVV10 relaxed it to zero stress. Plain r²SCAN then relaxed its atoms once more. Each site is a random O atom of a cell. The film only relaxes about the defect, and isn't melted or annealed with it, so an impurity that was there during growth may be bonded otherwise. Our plane-wave PAW DFT code relaxed each charge at fixed volume and spin, first in r²SCAN (500 eV) from distorted starts and from the neighbouring charges' structures, and then in HSE06 (450 eV) from the best of those, at Γ. Spin–orbit coupling and zero-point motion are left out. Charged cells have Kumagai and Oba's correction, and vertical levels that of Gake et al., both in our own code, with the film's dielectric constants from perturbation theory in r²SCAN, at Γ in one to three of its cells.", "known_error": "In our tests, mostly on vacancies, H and main-group guests in oxides and nitrides, a site's thermodynamic level in HSE06 moved by 0.05 eV in VASP at the same structures (root mean square), by 0.2 in a cell four times as large, and by 0.2 with 60% more starts, which moved a mean of six sites by 0.1. Most hardly moved, and a few by 1 eV or more. Those starts moved HSE06's vertical levels by 0.4 eV, and formation energies in both HSE06 and r²SCAN by 0.2, apart from two sites in Si₃N₄. Where we compared them, HSE06's gaps of such cells lay from about 1.5 eV under measured ones (SiO₂ and AlN) to about 1 over (Nb₂O₅), so whether a level near an edge is in a real film's gap isn't settled.", "check_against_measurements": "In HSE06, eleven vertical levels in amorphous oxides were 0.9 eV from measured absorption, photoemission and detrapping energies (root mean square), which misses our bar of 0.6, though an absorption also has the attraction that these leave out. The error in a change was 1.2 eV, against 2.1 for predicting none. HSE06's thermodynamic levels in two silicate glasses failed against redox potentials in melts: under 80% of pairs were in order, and changes were worse than predicting none. A melt compensates each charge and these cells don't, and the errors follow the defect's charge, by about 1 eV for each unit.", "definitions": "A level is the Fermi level at which two relaxed charges are equal in energy, whatever barrier lies between them. A vertical level keeps the atoms of its first charge, and has no attraction between electron and hole. Each method's edges are its own highest filled and lowest empty levels of the same cell with nothing added. They can be tail states, and they and the film's own traps can lie on the miscoordinated atoms that a fast quench leaves. U is the level at which a charge gains an electron less that at which it loses one. It is given only at sites where every carrier is on or beside the defect, so its mean needn't be the difference of the mean levels. A carrier counts as spread if under about half of it lies in a sphere of 15 atoms' volume. So small a cell can't hold a shallow, hydrogen-like state. A state with no unpaired electron is spin-restricted. Each method has its own state of each charge, which is the lowest that it found, except that one with a spread carrier has to be 0.7 eV lower to count, and one with a carrier trapped elsewhere 0.5 eV. Charges that weren't tried can be lower, as the film itself can trap further carriers. A bond is any contact within 0.45 Å of the covalent radii's sum that no third atom bridges at over 80°. Formation energies have the Fermi level at the method's own valence edge, and exchange atoms with Cl₂ molecules and O₂ molecules. They leave out what the glass itself gained, where undoing the defect shows a gain.", "charges_tried": ["+1", "0", "−1"], "sites": 4, "further_sites_left_out_as_their_cells_began_to_crystallise_in_the_search": ["site 2 of 6", "site 6 of 6"], "levels": [{"charges": "+1/0", "above_valence_edge_in_hse06_ev": {"mean": 4.14, "standard_deviation": 0.15, "sites": 4}, "below_conduction_edge_in_hse06_ev": {"mean": 0.64, "standard_deviation": 0.1, "sites": 4}, "above_valence_edge_by_site_in_hse06_ev": [4.23, 4.11, 4.27, 3.94], "above_valence_edge_in_r2scan_ev": {"mean": 3.33, "standard_deviation": 0.16, "sites": 4}, "notes_on_hse06": ["At all 4 sites a carrier lies mainly on the film's atoms beyond the defect's first neighbours at charge 0, in a trap that the film has anyway or that the defect made."]}, {"charges": "0/−1", "above_valence_edge_in_hse06_ev": {"mean": 4.39, "standard_deviation": 0.05, "sites": 4}, "below_conduction_edge_in_hse06_ev": {"mean": 0.38, "standard_deviation": 0.16, "sites": 4}, "above_valence_edge_by_site_in_hse06_ev": [4.32, 4.44, 4.43, 4.38], "above_valence_edge_in_r2scan_ev": {"mean": 3.6, "standard_deviation": 0.04, "sites": 4}, "notes_on_hse06": ["At all 4 sites a carrier lies mainly on the film's atoms beyond the defect's first neighbours at charge 0 and −1, in a trap that the film has anyway or that the defect made."]}], "states_in_hse06": [{"charge": "+1", "sites_where_it_is_the_lowest_of_the_charges_tried_somewhere_in_the_gap": 4, "sites_by_unpaired_electrons": {"0": 4}, "bonds_of_the_added_Cl": {"La": {"mean_number": 5.8, "mean_length_angstrom": 3.03}}, "formation_energy_in_hse06_ev": {"mean": -1.52, "standard_deviation": 0.9, "sites": 4}, "formation_energy_in_r2scan_ev": {"mean": -0.8, "standard_deviation": 0.91, "sites": 4}}, {"charge": "0", "sites_by_where_its_carriers_lie": {"some trapped elsewhere in the film": 4}, "sites_where_it_is_the_lowest_of_the_charges_tried_somewhere_in_the_gap": 4, "sites_by_unpaired_electrons": {"1": 4}, "sites_by_element_with_most_spin": {"La": 4}, "spin_on_the_added_Cl_where_the_state_has_unpaired_electrons": {"mean": 0.01, "standard_deviation": 0.02, "sites": 4}, "bonds_of_the_added_Cl": {"La": {"mean_number": 5.8, "mean_length_angstrom": 3.04}}, "formation_energy_in_hse06_ev": {"mean": 2.62, "standard_deviation": 1.0, "sites": 4}, "formation_energy_in_r2scan_ev": {"mean": 2.53, "standard_deviation": 1.01, "sites": 4}}, {"charge": "−1", "sites_by_where_its_carriers_lie": {"some trapped elsewhere in the film": 4}, "sites_where_it_is_the_lowest_of_the_charges_tried_somewhere_in_the_gap": 4, "sites_by_unpaired_electrons": {"0": 3, "2": 1}, "sites_by_element_with_most_spin": {"La": 1}, "spin_on_the_added_Cl_where_the_state_has_unpaired_electrons": {"mean": 0.04, "sites": 1}, "bonds_of_the_added_Cl": {"La": {"mean_number": 5.8, "mean_length_angstrom": 3.04}}, "formation_energy_in_hse06_ev": {"mean": 7.01, "standard_deviation": 0.99, "sites": 4}, "formation_energy_in_r2scan_ev": {"mean": 6.13, "standard_deviation": 1.01, "sites": 4}}], "film": {"cells": 6, "atoms_in_a_cell": {"La": 42, "O": 63}, "atoms_of_all_its_cells_by_number_of_bonds_in_r2scan": {"La": {"5": 21, "6": 139, "7": 86, "8": 6}, "O": {"3": 15, "4": 277, "5": 82, "6": 4}}, "density_in_r2scan_rvv10_g_per_cm3": 6.2, "static_dielectric_constant_in_r2scan": 27.33, "electronic_dielectric_constant_in_r2scan": 4.31, "gap_in_hse06_ev": 4.76, "gap_in_r2scan_ev": 3.74, "cells_found_to_trap_one_hole_stably_with_nothing_added_in_hse06": "6 of 6", "level_of_that_hole_above_valence_edge_in_hse06_ev": {"mean": 0.87, "standard_deviation": 0.08, "sites": 6}, "cells_found_to_trap_one_electron_stably_with_nothing_added_in_hse06": "6 of 6", "level_of_that_electron_above_valence_edge_in_hse06_ev": {"mean": 4.09, "standard_deviation": 0.18, "sites": 6}}, "run_times": ["a batch of r²SCAN relaxations in our DFT code, 104 runs (105 atoms): 15 to 1,373 s each on 16 vCPUs (AMD EPYC, Intel Xeon).", "a batch of HSE06 relaxations in our DFT code, 33 runs (2 to 105 atoms): 10 to 1,009 s each on 16 vCPUs (AMD EPYC)."]}